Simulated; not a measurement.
{"formula": "MnO", "space_group": "P6_3mc", "property": "orbital make-up of the electronic states", "method": {"name": "r²SCAN+U (U = 1.7 eV on Mn), with Löwdin's projections of the states", "program": "our DFT code", "known_error": "In our tests on eleven compounds of Cr to Ni, VASP's U, which acts on other orbitals than our DFT code's, gave the d states 1 to 9 points more of the valence edge, in one made the lowest empty state another band's, and moved the d states' centre up by up to 0.4 eV and the anion's p down by up to 0.6 in the five where those were compared, while another choice of orbitals often changes a share by 10 to 60% of itself."}, "notes": ["Our DFT code projects the states on free atoms' orbitals, made orthogonal by Löwdin's method, and our own script averages over energy, so counts and shares are approximate.", "A shell's centre is the mean energy of the middle 80% of its filled states, over all its element's atoms, and its marks are the means around their 10% and 90% points. Its count includes its share of the bonds, so a formally empty shell has one too.", "What a shell has below the lowest energy that is counted, as in the 2s bands of N, O and F, is left out, so its count can be short.", "Energies are from the valence-band top, and states are counted down to −12 eV. A shell may have gaps between its marks, so its centre is a mean and needn't be a level. Weight in a distant band can pull a mark far out, and the centre too.", "The U lowers the filled states of the shell that it acts on and raises the empty ones, so these figures depend on its size.", "The shares of the highest filled and the lowest empty state are means over any states that are degenerate with them. Those within 0.3 eV can differ, since a flatter band nearby can outweigh that state.", "The remaining notes are on the crystal's structure and ground state.", "In our tests on oxides of divalent Mn or Ni, the gap in r²SCAN with a U was mostly too narrow, by up to 1.8 eV.", "r²SCAN+U can choose the wrong magnetic order, or give one to a crystal that really has none."], "caution": "Some of these results are doubtful; see the notes after them.", "values": {"filled_shells": {"Mn 3d": {"electrons_per_atom": 5.2, "centre_eV": -2.49, "lower_mark_eV": -5.0, "upper_mark_eV": -0.5}, "O 2p": {"electrons_per_atom": 5.3, "centre_eV": -3.79, "lower_mark_eV": -5.3, "upper_mark_eV": -0.7}}, "shares_within_0.3_eV_of_the_valence_band_top_percent": {"Mn 3d": 55, "O 2p": 42, "the rest": 3}, "shares_within_0.3_eV_of_the_conduction_band_bottom_percent": {"O 2p": 5, "Mn 3d": 1, "the rest": 94}, "shares_of_the_highest_filled_state_percent": {"Mn 3d": 55, "O 2p": 43, "the rest": 1}, "shares_of_the_lowest_empty_state_percent": {"O 2p": 1, "the rest": 99}}, "structure": {"cell": {"a": 3.363, "c": 5.431}, "sites": [["Mn", "2b", "1/3", "2/3", 0], ["O", "2b", "1/3", "2/3", 0.3781]], "relaxed_in": "r²SCAN+U (U = 1.7 eV on Mn)", "starting_structure": "a measured one from the Crystallography Open Database"}, "ground_state": {"method": "r²SCAN+U", "program": "our DFT code", "energy_above_hull_meV_per_atom": 0, "magnetic_order": "antiferromagnetic"}, "notes_on_the_results": {"notes": ["The rest of the states lies in shells that aren't named, such as most elements' outer s, or in no orbital, as between the atoms. At the conduction-band bottom it is so large that the named shells are a poor description. Most metals' empty p shells aren't projected on, so their neighbours' counts and shares take in part of that weight.", "The remaining notes are on the crystal's structure and ground state.", "The lowest calculated mixture of competing phases rests on the fitted energy of Mn, with which that metal's compounds are usually off by 0.1 eV for each of its atoms, and seldom by over 0.3. Alloys and other metal-rich compounds of Mn are left out in r²SCAN+U, and one of them might lower the mixture.", "In its magnetic order, a distortion strains the crystal by up to 1.5% and shifts atoms by up to 0.06 Å, which is averaged out in the structure that is given."]}, "run_times": {"this_property": ["Our DFT code, r²SCAN+U single point with density of states (8 atoms, 200 k-points, 1,600-point k-mesh for the density of states, spin-polarised): 35 s on 16 vCPUs (AMD EPYC)."]}}